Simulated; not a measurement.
{"formula": "NbN", "space_group": "P6_3/mmc", "property": "Raman spectrum", "method": {"name": "harmonic modes at Γ, from force constants by perturbation theory in r²SCAN", "program": "The DFT code, with our own scripts for the modes and their symmetries", "known_error": "In our tests on 8 metals, half of 23 measured Raman lines were met within 2.1%, but three were 13 to 15% off."}, "notes": ["The lines' areas aren't calculated.", "The k-points can move a metal's low modes far: in our tests a denser mesh raised one by half in one metal, and made a large imaginary one real in another.", "The remaining notes are on the crystal's structure and ground state.", "A real form can lie above another if it is made at high pressure or temperature. DFT can also misrank two forms, as r²SCAN puts rutile above anatase, and hcp Co above bcc."], "caution": "Some of these results are doubtful; see the notes after them.", "structure": {"cell": {"a": 2.97, "c": 5.58}, "sites": [["Nb", "2c", "1/3", "2/3", 0.25], ["N", "2a", 0, 0, 0]], "relaxed_in": "r²SCAN", "starting_structure": "a measured one from the Crystallography Open Database"}, "values": {"lines_allowed_by_symmetry": 1, "strongest_line_cm-1": 173, "strongest_line_percent_of_area": null, "strongest_line_efficiency_1e-9_per_cm_per_sr": null, "total_efficiency_1e-9_per_cm_per_sr": null, "lines": [{"frequency_cm-1": 173, "symmetry": "E2g", "kinetic_energy_and_motion": "Nb 100%"}], "optical_modes_by_where_symmetry_allows_them": {"Raman": "E2g", "infrared": "A2u + E1u", "neither Raman nor infrared": "B1g + B2u + E2u"}}, "ground_state": {"method": "r²SCAN", "program": "dft", "energy_above_hull_meV_per_atom": 27, "magnetic_order": "none"}, "notes_on_the_results": {"notes": ["In r²SCAN the crystal has no gap, so any laser would be in resonance.", "A separate calculation of its harmonic spectrum, by frozen waves, found no imaginary mode at its own wavevectors.", "The remaining notes are on the crystal's structure and ground state.", "The crystal lies 27 meV per atom above another structure of this formula, one built by analogy with a form of TaN, in space group P-62m."]}, "run_times": {"this_property": ["r²SCAN DFPT Γ-point phonons with their ground state (4 atoms, 5,808 k-points): 1.8 min on 16 vCPUs (AMD EPYC)."]}}